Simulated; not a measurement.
{"formula": "NiTiTaO6", "space_group": "P4_2nm", "property": "orbital make-up of the electronic states", "method": {"name": "r²SCAN+U (U = 2.4 eV on Ni and 1.4 eV on Ti), with Löwdin's projections of the states", "program": "our DFT code", "known_error": "In our tests on eleven compounds of Cr to Ni, VASP's U, which acts on other orbitals than our DFT code's, gave the d states 1 to 9 points more of the valence edge, in one made the lowest empty state another band's, and moved the d states' centre up by up to 0.4 eV and the anion's p down by up to 0.6 in the five where those were compared, while another choice of orbitals often changes a share by 10 to 60% of itself."}, "notes": ["Our DFT code projects the states on free atoms' orbitals, made orthogonal by Löwdin's method, and our own script averages over energy, so counts and shares are approximate.", "A shell's centre is the mean energy of the middle 80% of its filled states, over all its element's atoms, and its marks are the means around their 10% and 90% points. Its count includes its share of the bonds, so a formally empty shell has one too.", "What a shell has below the lowest energy that is counted, as in the 2s bands of N, O and F, is left out, so its count can be short.", "Energies are from the valence-band top, and states are counted down to −12 eV. A shell may have gaps between its marks, so its centre is a mean and needn't be a level. Weight in a distant band can pull a mark far out, and the centre too.", "The U lowers the filled states of the shell that it acts on and raises the empty ones, so these figures depend on its size.", "The shares of the highest filled and the lowest empty state are means over any states that are degenerate with them. Those within 0.3 eV can differ, since a flatter band nearby can outweigh that state.", "The rest of the states lies in shells that aren't named, such as most elements' outer s, or in no orbital, as between the atoms. Most metals' empty p shells aren't projected on, so their neighbours' counts and shares take in part of that weight.", "These states are calculated without spin–orbit coupling, which would split Ta 5d.", "The remaining notes are on the crystal's structure and ground state.", "In our tests on oxides, the gap in r²SCAN with a U missed measured ones by 0.5 eV on average, and was about as often too wide as too narrow.", "r²SCAN+U can choose the wrong magnetic order, or give one to a crystal that really has none."], "caution": "The crystal's structure or ground state is in some doubt; see the notes after the results.", "structure": {"cell": {"a": 4.649, "c": 8.836}, "sites": [["Ni", "2a", 0, 0, 0], ["Ti", "2a", 0, 0, 0.3337], ["Ta", "2a", 0, 0, 0.665], ["O", "4c", 0.1916, 0.1916, 0.4976], ["O", "4c", 0.1923, 0.1923, 0.1641], ["O", "4c", 0.195, 0.195, 0.8359]], "relaxed_in": "r²SCAN+U (U = 2.4 eV on Ni and 1.4 eV on Ti)", "starting_structure": "a calculated one from the Alexandria database"}, "values": {"filled_shells": {"Ni 3d": {"electrons_per_atom": 8.0, "centre_eV": -3.39, "lower_mark_eV": -5.5, "upper_mark_eV": -1.1}, "Ti 3d": {"electrons_per_atom": 1.8, "centre_eV": -3.52, "lower_mark_eV": -5.5, "upper_mark_eV": -1.4}, "Ta 5d": {"electrons_per_atom": 2.3, "centre_eV": -4.1, "lower_mark_eV": -5.8, "upper_mark_eV": -1.8}, "O 2p": {"electrons_per_atom": 4.9, "centre_eV": -2.88, "lower_mark_eV": -5.3, "upper_mark_eV": -0.8}}, "shares_within_0.3_eV_of_the_valence_band_top_percent": {"O 2p": 78, "Ni 3d": 16, "Ti 3d": 2, "Ta 5d": 1, "the rest": 3}, "shares_within_0.3_eV_of_the_conduction_band_bottom_percent": {"O 2p": 53, "Ni 3d": 38, "Ti 3d": 3, "Ta 5d": 2, "the rest": 5}, "shares_of_the_highest_filled_state_percent": {"O 2p": 96, "Ni 3d": 2, "Ti 3d": 1}, "shares_of_the_lowest_empty_state_percent": {"O 2p": 49, "Ni 3d": 39, "Ti 3d": 4, "Ta 5d": 3, "the rest": 6}}, "ground_state": {"method": "r²SCAN+U", "program": "our DFT code", "energy_above_hull_meV_per_atom": 75, "magnetic_order": "antiferromagnetic"}, "notes_on_the_results": {"notes": ["The remaining notes are on the crystal's structure and ground state.", "The electrons with a U may settle in several states, and this is the lowest that a search found in this cell."]}, "run_times": {"this_property": ["Our DFT code, r²SCAN+U single point with density of states (36 atoms, 112 k-points, 504-point k-mesh for the density of states, spin-polarised): 6.8 min on 16 vCPUs (AMD EPYC)."]}}